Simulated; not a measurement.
{"series": "Ions by the loss of H from silanes, in the gas", "what_changes": "the silicon skeleton", "about": "These values are gathered from the members' own records, and the series may have further members that aren't given here. A pair of members is compared in the methods that have both. The methods disagree on it if two put it in opposite orders, each by more than any stated margin, and it's otherwise too close to tell if one is within that margin. Signs are counted likewise. A percentage is null where the mean size is within the margin. Agreement between methods doesn't show that they're right.", "quantities": [{"quantity": "the threshold at 0 K of dissociative attachment, with the electron on what is lost, in eV", "methods_and_checks": ["A threshold is the least energy that an electron has to bring for the parts at rest, with no barrier or resonance calculated, and a negative one means that the step gives out energy. Single points in PySCF, in a triple-zeta basis with diffuse functions (quadruple zeta for CCSD(T)), on ωB97X-D3(BJ) structures, with a shared spin–orbit shift and, unless the value is vertical, zero-point energy. A member may never have been made. Each ion has the lowest form that any start reached. Other isomers weren't searched for, and may lie lower. Thresholds of attachment aren't checked against measurements."], "members": [{"member": "e⁻ + SiH4 → SiH3 + H⁻", "ωB97M-V": 3.16, "PBE0-D3(BJ)": 3.12, "r²SCAN-D4": 3.03, "B2GP-PLYP-D3(BJ)": 3.31, "CCSD(T)": 3.17}, {"member": "e⁻ + Si2H6 → Si2H5 + H⁻", "ωB97M-V": 3.03, "PBE0-D3(BJ)": 3.0, "r²SCAN-D4": 2.91, "B2GP-PLYP-D3(BJ)": 3.18, "CCSD(T)": 3.05}, {"member": "e⁻ + Si3H8 → SiH(SiH3)2 + H⁻", "ωB97M-V": 2.92, "PBE0-D3(BJ)": 2.9, "r²SCAN-D4": 2.8, "B2GP-PLYP-D3(BJ)": 3.07, "CCSD(T)": 2.95}, {"member": "e⁻ + n-Si4H10 → SiH3SiH2SiH2SiH2 + H⁻", "ωB97M-V": 3.01, "PBE0-D3(BJ)": 2.97, "r²SCAN-D4": 2.88, "B2GP-PLYP-D3(BJ)": 3.15, "CCSD(T)": 3.03}, {"member": "e⁻ + n-Si4H10 → SiH3SiHSiH2SiH3 + H⁻", "ωB97M-V": 2.9, "PBE0-D3(BJ)": 2.87, "r²SCAN-D4": 2.77, "B2GP-PLYP-D3(BJ)": 3.04, "CCSD(T)": 2.93}, {"member": "e⁻ + i-Si4H10 → Si(SiH3)3 + H⁻", "ωB97M-V": 2.83, "PBE0-D3(BJ)": 2.81, "r²SCAN-D4": 2.71, "B2GP-PLYP-D3(BJ)": 2.97, "CCSD(T)": 2.85}, {"member": "e⁻ + c-Si5H10 → H9Si5 (SMILES [SiH]1[SiH2][SiH2][SiH2][SiH2]1) + H⁻", "ωB97M-V": 2.9, "PBE0-D3(BJ)": 2.87, "r²SCAN-D4": 2.78, "B2GP-PLYP-D3(BJ)": 3.04, "CCSD(T)": 2.92}, {"member": "e⁻ + c-Si6H12 → H11Si6 (SMILES [SiH]1[SiH2][SiH2][SiH2][SiH2][SiH2]1) + H⁻", "ωB97M-V": 2.87, "PBE0-D3(BJ)": 2.84, "r²SCAN-D4": 2.74, "B2GP-PLYP-D3(BJ)": 3.0, "CCSD(T)": 2.89}], "agreement": {"margin": 0.05, "all methods": {"on_each_member's_sign": {"agree": 8, "disagree": 0}, "on_each_pair's_order": {"agree": 20, "disagree": 0, "too_close_to_tell": 8}}, "PBE0-D3(BJ) against ωB97M-V": {"on_each_member's_sign": {"agree": 8, "disagree": 0}, "on_each_pair's_order": {"agree": 20, "disagree": 0, "too_close_to_tell": 8}, "mean_difference": -0.03, "mean_absolute_difference_as_percent_of_the_mean_size": 1.0, "mean_absolute_difference_in_changes_between_members_as_percent_of_their_mean_size": 6.9}, "r²SCAN-D4 against ωB97M-V": {"on_each_member's_sign": {"agree": 8, "disagree": 0}, "on_each_pair's_order": {"agree": 20, "disagree": 0, "too_close_to_tell": 8}, "mean_difference": -0.125, "mean_absolute_difference_as_percent_of_the_mean_size": 4.2, "mean_absolute_difference_in_changes_between_members_as_percent_of_their_mean_size": 4.6}, "B2GP-PLYP-D3(BJ) against ωB97M-V": {"on_each_member's_sign": {"agree": 8, "disagree": 0}, "on_each_pair's_order": {"agree": 20, "disagree": 0, "too_close_to_tell": 8}, "mean_difference": 0.143, "mean_absolute_difference_as_percent_of_the_mean_size": 4.8, "mean_absolute_difference_in_changes_between_members_as_percent_of_their_mean_size": 6.4}, "CCSD(T) against ωB97M-V": {"on_each_member's_sign": {"agree": 8, "disagree": 0}, "on_each_pair's_order": {"agree": 20, "disagree": 0, "too_close_to_tell": 8}, "mean_difference": 0.0213, "mean_absolute_difference_as_percent_of_the_mean_size": 0.7, "mean_absolute_difference_in_changes_between_members_as_percent_of_their_mean_size": 5.5}}}, {"quantity": "the threshold at 0 K of dissociative ionisation, in eV", "methods_and_checks": ["A threshold is the least energy that an electron has to bring for the parts at rest, with no barrier or resonance calculated, and a negative one means that the step gives out energy. Single points in PySCF, in a triple-zeta basis with diffuse functions (quadruple zeta for CCSD(T)), on ωB97X-D3(BJ) structures, with a shared spin–orbit shift and, unless the value is vertical, zero-point energy. A member may never have been made. Each ion has the lowest form that any start reached. Other isomers weren't searched for, and may lie lower. The check that follows covers only the members that are marked as within it. On 16 measured thresholds of dissociative ionisation (of halomethanes, three hydrides and three carbonyls), ωB97M-V is off by a mean of 0.25 eV (2.1%), which passes the limit of 3% that was set beforehand, as do its trends."], "members": [{"member": "e⁻ + SiH4 → SiH3⁺ + H + 2 e⁻", "ωB97M-V": 11.89, "PBE0-D3(BJ)": 11.93, "r²SCAN-D4": 12.05, "B2GP-PLYP-D3(BJ)": 11.83, "CCSD(T)": 11.99}, {"member": "e⁻ + Si2H6 → Si2H5⁺ + H + 2 e⁻", "ωB97M-V": 11.3, "PBE0-D3(BJ)": 11.32, "r²SCAN-D4": 11.43, "B2GP-PLYP-D3(BJ)": 11.24, "CCSD(T)": 11.4}, {"member": "e⁻ + Si3H8 → SiH(SiH3)2⁺ + H + 2 e⁻", "ωB97M-V": 10.94, "PBE0-D3(BJ)": 10.94, "r²SCAN-D4": 11.05, "B2GP-PLYP-D3(BJ)": 10.88, "CCSD(T)": 11.05}, {"member": "e⁻ + n-Si4H10 → SiH3SiH2SiH2SiH2⁺ (rearranged) + H + 2 e⁻", "note": "SiH3SiH2SiH2SiH2⁺ has 1 new Si–H contact at a bonding distance (1.63 Å). So this value isn't comparable with an intact ion's.", "ωB97M-V": 10.11, "PBE0-D3(BJ)": 10.02, "r²SCAN-D4": 10.13, "B2GP-PLYP-D3(BJ)": 10.04, "CCSD(T)": 10.22}, {"member": "e⁻ + n-Si4H10 → SiH3SiHSiH2SiH3⁺ + H + 2 e⁻", "ωB97M-V": 10.24, "PBE0-D3(BJ)": 10.15, "r²SCAN-D4": 10.22, "B2GP-PLYP-D3(BJ)": 10.22, "CCSD(T)": 10.37}, {"member": "e⁻ + i-Si4H10 → Si(SiH3)3⁺ + H + 2 e⁻", "ωB97M-V": 10.73, "PBE0-D3(BJ)": 10.69, "r²SCAN-D4": 10.79, "B2GP-PLYP-D3(BJ)": 10.65, "CCSD(T)": 10.83}, {"member": "e⁻ + c-Si5H10 → H9Si5⁺ (from the SMILES [SiH]1[SiH2][SiH2][SiH2][SiH2]1) + H + 2 e⁻", "ωB97M-V": 10.28, "PBE0-D3(BJ)": 10.2, "r²SCAN-D4": 10.31, "B2GP-PLYP-D3(BJ)": 10.26, "CCSD(T)": 10.41}, {"member": "e⁻ + c-Si6H12 → H11Si6⁺ (from the SMILES [SiH]1[SiH2][SiH2][SiH2][SiH2][SiH2]1) + H + 2 e⁻", "ωB97M-V": 10.04, "PBE0-D3(BJ)": 9.93, "r²SCAN-D4": 10.03, "B2GP-PLYP-D3(BJ)": 10.0, "CCSD(T)": 10.15}], "agreement": {"margin": 0.05, "all methods": {"on_each_member's_sign": {"agree": 8, "disagree": 0}, "on_each_pair's_order": {"agree": 26, "disagree": 0, "too_close_to_tell": 2}}, "PBE0-D3(BJ) against ωB97M-V": {"on_each_member's_sign": {"agree": 8, "disagree": 0}, "on_each_pair's_order": {"agree": 27, "disagree": 0, "too_close_to_tell": 1}, "mean_difference": -0.0438, "mean_absolute_difference_as_percent_of_the_mean_size": 0.5, "mean_absolute_difference_in_changes_between_members_as_percent_of_their_mean_size": 8.9}, "r²SCAN-D4 against ωB97M-V": {"on_each_member's_sign": {"agree": 8, "disagree": 0}, "on_each_pair's_order": {"agree": 27, "disagree": 0, "too_close_to_tell": 1}, "mean_difference": 0.06, "mean_absolute_difference_as_percent_of_the_mean_size": 0.6, "mean_absolute_difference_in_changes_between_members_as_percent_of_their_mean_size": 10.5}, "B2GP-PLYP-D3(BJ) against ωB97M-V": {"on_each_member's_sign": {"agree": 8, "disagree": 0}, "on_each_pair's_order": {"agree": 26, "disagree": 0, "too_close_to_tell": 2}, "mean_difference": -0.0512, "mean_absolute_difference_as_percent_of_the_mean_size": 0.5, "mean_absolute_difference_in_changes_between_members_as_percent_of_their_mean_size": 3.4}, "CCSD(T) against ωB97M-V": {"on_each_member's_sign": {"agree": 8, "disagree": 0}, "on_each_pair's_order": {"agree": 27, "disagree": 0, "too_close_to_tell": 1}, "mean_difference": 0.111, "mean_absolute_difference_as_percent_of_the_mean_size": 1.0, "mean_absolute_difference_in_changes_between_members_as_percent_of_their_mean_size": 1.8}}}, {"quantity": "the threshold at 0 K of dissociative attachment, with the electron on what remains, in eV", "methods_and_checks": ["A threshold is the least energy that an electron has to bring for the parts at rest, with no barrier or resonance calculated, and a negative one means that the step gives out energy. Single points in PySCF, in a triple-zeta basis with diffuse functions (quadruple zeta for CCSD(T)), on ωB97X-D3(BJ) structures, with a shared spin–orbit shift and, unless the value is vertical, zero-point energy. A member may never have been made. Each ion has the lowest form that any start reached. Other isomers weren't searched for, and may lie lower. Thresholds of attachment aren't checked against measurements."], "members": [{"member": "e⁻ + SiH4 → SiH3⁻ + H", "ωB97M-V": 2.47, "PBE0-D3(BJ)": 2.39, "r²SCAN-D4": 2.44, "B2GP-PLYP-D3(BJ)": 2.57, "CCSD(T)": 2.52}, {"member": "e⁻ + Si2H6 → Si2H5⁻ + H", "ωB97M-V": 1.91, "PBE0-D3(BJ)": 1.84, "r²SCAN-D4": 1.87, "B2GP-PLYP-D3(BJ)": 2.01, "CCSD(T)": 1.95}, {"member": "e⁻ + Si3H8 → SiH(SiH3)2⁻ + H", "ωB97M-V": 1.45, "PBE0-D3(BJ)": 1.39, "r²SCAN-D4": 1.41, "B2GP-PLYP-D3(BJ)": 1.53, "CCSD(T)": 1.5}, {"member": "e⁻ + n-Si4H10 → SiH3SiH2SiH2SiH2⁻ + H", "ωB97M-V": 1.61, "PBE0-D3(BJ)": 1.55, "r²SCAN-D4": 1.57, "B2GP-PLYP-D3(BJ)": 1.72, "CCSD(T)": 1.66}, {"member": "e⁻ + n-Si4H10 → SiH3SiHSiH2SiH3⁻ + H", "ωB97M-V": 1.3, "PBE0-D3(BJ)": 1.25, "r²SCAN-D4": 1.27, "B2GP-PLYP-D3(BJ)": 1.39, "CCSD(T)": 1.36}, {"member": "e⁻ + i-Si4H10 → Si(SiH3)3⁻ + H", "ωB97M-V": 1.05, "PBE0-D3(BJ)": 1.0, "r²SCAN-D4": 1.03, "B2GP-PLYP-D3(BJ)": 1.11, "CCSD(T)": 1.11}, {"member": "e⁻ + c-Si5H10 → H9Si5⁻ (from the SMILES [SiH]1[SiH2][SiH2][SiH2][SiH2]1) + H", "ωB97M-V": 1.2, "PBE0-D3(BJ)": 1.13, "r²SCAN-D4": 1.15, "B2GP-PLYP-D3(BJ)": 1.26, "CCSD(T)": 1.22}, {"member": "e⁻ + c-Si6H12 → H11Si6⁻ (from the SMILES [SiH]1[SiH2][SiH2][SiH2][SiH2][SiH2]1) + H", "ωB97M-V": 1.15, "PBE0-D3(BJ)": 1.09, "r²SCAN-D4": 1.1, "B2GP-PLYP-D3(BJ)": 1.22, "CCSD(T)": 1.18}], "agreement": {"margin": 0.05, "all methods": {"on_each_member's_sign": {"agree": 8, "disagree": 0}, "on_each_pair's_order": {"agree": 27, "disagree": 0, "too_close_to_tell": 1}}, "PBE0-D3(BJ) against ωB97M-V": {"on_each_member's_sign": {"agree": 8, "disagree": 0}, "on_each_pair's_order": {"agree": 27, "disagree": 0, "too_close_to_tell": 1}, "mean_difference": -0.0625, "mean_absolute_difference_as_percent_of_the_mean_size": 4.1, "mean_absolute_difference_in_changes_between_members_as_percent_of_their_mean_size": 2.2}, "r²SCAN-D4 against ωB97M-V": {"on_each_member's_sign": {"agree": 8, "disagree": 0}, "on_each_pair's_order": {"agree": 27, "disagree": 0, "too_close_to_tell": 1}, "mean_difference": -0.0375, "mean_absolute_difference_as_percent_of_the_mean_size": 2.5, "mean_absolute_difference_in_changes_between_members_as_percent_of_their_mean_size": 2.2}, "B2GP-PLYP-D3(BJ) against ωB97M-V": {"on_each_member's_sign": {"agree": 8, "disagree": 0}, "on_each_pair's_order": {"agree": 27, "disagree": 0, "too_close_to_tell": 1}, "mean_difference": 0.0837, "mean_absolute_difference_as_percent_of_the_mean_size": 5.5, "mean_absolute_difference_in_changes_between_members_as_percent_of_their_mean_size": 4.3}, "CCSD(T) against ωB97M-V": {"on_each_member's_sign": {"agree": 8, "disagree": 0}, "on_each_pair's_order": {"agree": 27, "disagree": 0, "too_close_to_tell": 1}, "mean_difference": 0.045, "mean_absolute_difference_as_percent_of_the_mean_size": 3.0, "mean_absolute_difference_in_changes_between_members_as_percent_of_their_mean_size": 3.0}}}]}